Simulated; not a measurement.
{"formula": "HfZr2Pd9", "space_group": "P4/mmm", "property": "relaxed structure and formation energy", "method": {"name": "r²SCAN", "program": "dft", "known_error": "On alloys and other crystals with few anions or none in our tests, it missed measured formation enthalpies by 0.05 eV per atom and volumes by 1.5% on average. Its competing phases and elements may have used any of our builds. Put on one zero, their energies agreed within 0.13 meV per atom in nine of ten, but about one magnetic run in fifty ended in another state."}, "notes": ["A learned potential took the relaxation's first steps, and DFT finished it. No distortion of lower symmetry was looked for, except any that an order of spins or orbitals brings, so the crystal may be unstable against one.", "The values with spin–orbit coupling rest on a further run, with no atom moved. All the others leave it out.", "The hull is built from a list of measured and predicted phases of these elements, in the same method. Most of those were relaxed by a learned potential and then loosely by DFT, which in a few left the potential's cell as it was.", "In our tests the cohesive energies of 22 transition metals missed by 0.4 eV per atom on average, and a compound carries its elements' errors in proportion.", "The states at the Fermi level are averaged over about 0.1 eV.", "A label such as Pd1 counts that element's sites, in the structure's order.", "The formation energy is relative to hcp Hf, ω-Zr (lower in r²SCAN than its usual form) and fcc Pd (ferromagnetic in r²SCAN, unlike the real metal; the moments lower that metal by about 10 meV per Pd atom).", "Our list of phases has no other structure of this formula, so none was compared."], "structure": {"cell": {"a": 3.992, "c": 11.985}, "sites": [["Hf", "1a", 0, 0, 0], ["Zr", "2g", 0, 0, 0.3332], ["Pd", "1c", 0.5, 0.5, 0], ["Pd", "2e", 0, 0.5, 0.5], ["Pd", "2h", 0.5, 0.5, 0.3327], ["Pd", "4i", 0, 0.5, 0.1655]], "relaxed_in": "r²SCAN", "before_relaxation": {"source": "a calculated one from the Alexandria database", "space_group": "P4/mmm", "cell": {"a": 4.026, "c": 12.081}, "sites": [["Hf", "1a", 0, 0, 0], ["Zr", "2g", 0, 0, 0.333], ["Pd", "1c", 0.5, 0.5, 0], ["Pd", "2e", 0, 0.5, 0.5], ["Pd", "2h", 0.5, 0.5, 0.3327], ["Pd", "4i", 0, 0.5, 0.1651]]}}, "values": {"formation_energy_eV_per_atom": -0.834, "energy_above_hull_meV_per_atom": 24, "cohesive_energy_eV_per_atom": 5.39, "band_gap_eV": 0.0, "states_at_fermi_level_per_eV_per_atom": 0.26, "unenhanced_sommerfeld_coefficient_mJ_per_K2_per_mol_of_atoms": 0.6, "density_g_per_cm3": 11.47, "volume_Å3_per_atom": 15.91, "magnetic_order": "none", "formation_energy_with_spin_orbit_eV_per_atom": -0.833, "band_gap_with_spin_orbit_eV": 0.0, "states_at_fermi_level_with_spin_orbit_per_eV_per_atom": 0.25, "dimensions_of_bonding": 3, "is_polar": false, "nearest_neighbours_Å": {"Hf–Pd": 2.81, "Pd–Pd": 2.81, "Zr–Pd": 2.82}, "neighbours": {"Hf": "12 Pd (8 at 2.81 and 4 at 2.82 Å) [cuboctahedron]", "Zr": "12 Pd (8 at 2.82 and 4 at 2.83 Å) [cuboctahedron]", "Pd1": "8 Pd at 2.81 Å and 4 Hf at 2.82 Å [cuboctahedron]", "Pd2": "8 Pd (4 at 2.82 and 4 at 2.83 Å) and 4 Zr at 2.82 Å [cuboctahedron]", "Pd3": "4 Zr at 2.82 Å and 8 Pd at 2.83 Å [cuboctahedron]", "Pd4": "2 Hf at 2.81 Å, 8 Pd (2 at 2.81, 4 at 2.82 and 2 at 2.83 Å) and 2 Zr at 2.83 Å [cuboctahedron]"}, "shortest_distances_of_other_pairs_Å": {"Hf–Hf": 3.99, "Zr–Zr": 3.99, "Hf–Zr": 3.99}, "lowest_mixture_of_other_formulas": [{"formula": "ZrPd3", "space_group": "P6_3/mmc", "share_of_atoms": 0.667, "formation_energy_eV_per_atom": -0.847, "structure_is_from": "the Materials Project"}, {"formula": "HfPd3", "space_group": "P6_3/mmc", "share_of_atoms": 0.333, "formation_energy_eV_per_atom": -0.881, "structure_is_from": "the Materials Project"}], "energy_above_that_mixture_meV_per_atom": 24}, "notes_on_the_results": {"notes": ["No lower state came from starting with parallel spins."]}, "run_times": {"relaxation_and_ground_state": ["The learned potential PET-MAD, first guess at the structure, which DFT may not use (12 atoms): 9 s on 4 vCPUs (AMD EPYC).", "r²SCAN single point, 5 runs (12 atoms): from 16 s (243 k-points, light settings) to 43 s (243 k-points, spin-polarised, light settings) on 4 vCPUs (Intel Xeon), summing to 2.4 min.", "r²SCAN relaxation (12 atoms, 196 k-points, 4 steps): 14 s on 16 vCPUs (Intel Xeon).", "r²SCAN single point with band energies (12 atoms, 256 k-points, bands at 126 k-points): 14 s on 16 vCPUs (Intel Xeon).", "r²SCAN single point with density of states (12 atoms, 150 k-points, 1,200-point k-mesh for the density of states): 14 s on 16 vCPUs (Intel Xeon).", "r²SCAN+SOC single point with density of states (12 atoms, 150 k-points, 1,200-point k-mesh for the density of states): 50 s on 16 vCPUs (Intel Xeon).", "Together these used 35 vCPU-minutes."]}}